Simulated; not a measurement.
{"formula": "Am2(CO3)2(C2O4)·2H2O", "space_group": "Amm2", "property": "effective masses", "method": {"name": "r²SCAN without spin–orbit coupling or phonons, as the bare bands' conductivity masses, averaged over each edge's carriers at 300 K", "program": "The DFT code and BoltzTraP2 26.3.1"}, "notes": ["A carrier's mass is the harmonic mean over directions.", "The distance to the next band is the least at one k-point, among the states within 0.1 eV of the edge.", "A density-of-states mass is that of one band with both spins which would hold as many carriers.", "The moments are held in their order, which a real crystal may have lost at 300 K. Another order, even of nearly the same energy, can halve or double a heavy mass.", "Values are capped at 50 mₑ. A heavier mass is only rough, and the interpolation's noise can make it far too light.", "In reality an actinide's 5f bands are much changed by spin–orbit coupling and by correlation, which are left out, so the figures for any edge that is made of them are only a rough guide.", "Coordinates of k are in the reciprocal axes of the conventional cell.", "The remaining notes are on the crystal's structure and ground state.", "Nearly all the compounds of Am from which the hull is built are copies of like elements' compounds, so a missing competing phase is likelier than usual.", "A partly filled 5f shell has several states in r²SCAN, and a calculation can end in one that is up to 0.1 eV per atom above the lowest, with another gap and another ranking of the magnetic orders. In our tests against measurement, r²SCAN bound trivalent americium too weakly, by about 0.8 eV for each Am atom, and tetravalent by 0.4. So it can make americium divalent where it really isn't.", "The ground state's moments on americium are the spins alone, without the orbital moments that spin–orbit coupling brings. In trivalent americium, the usual kind, the orbital moment cancels the spin, so americium may really have no moment.", "r²SCAN puts the filled 5f levels of americium too high and the empty ones too low, so the real gap may be much wider than r²SCAN's, as it was by 1.5 to 2 eV in our tests of three dioxides.", "r²SCAN can choose the wrong magnetic order, or give one to a crystal that really has none."], "caution": "Some of these results are doubtful; see the notes after them.", "values": {"electron_mass_mₑ": 9.1, "electron_masses_by_direction_mₑ": {"along a": 3.4, "along b": "over 50", "along c": "over 50"}, "electron_density_of_states_mass_mₑ": 7.3, "effective_density_of_conduction_states_at_300_K_per_cm3": 4.9e+20, "conduction_bottom_at": "zone-boundary point k = (0.5, 0, 0)", "distance_to_the_next_conduction_band_of_its_spin_eV": 0.0, "distance_to_the_conduction_bottom_of_the_other_spin_eV": 1.73, "hole_mass_mₑ": 15, "hole_masses_by_direction_mₑ": {"along b": 11, "along a": 14, "along c": 27}, "hole_density_of_states_mass_mₑ": 6.2, "effective_density_of_valence_states_at_300_K_per_cm3": 3.9e+20, "valence_top_at": "zone-boundary point k = (0.5, 1, 0)", "distance_to_the_next_valence_band_of_its_spin_eV": 0.0, "distance_to_the_valence_top_of_the_other_spin_eV": 2.23}, "structure": {"cell": {"a": 4.864, "b": 15.49, "c": 8.065}, "sites": [["Am", "4d", 0, 0.2077, 0], ["H", "4d", 0, 0.0958, 0.3979], ["H", "4d", 0, 0.0961, 0.5975], ["C", "2a", 0, 0, 0.0942], ["C", "2a", 0, 0, 0.9002], ["C", "4e", 0.5, 0.2302, 0.8104], ["O", "4d", 0, 0.0721, 0.1651], ["O", "4d", 0, 0.0722, 0.8298], ["O", "4d", 0, 0.1313, 0.4974], ["O", "4e", 0.5, 0.191, 0.9531], ["O", "8f", 0.2671, 0.2489, 0.7484]], "relaxed_in": "r²SCAN", "starting_structure": "a guess, made by putting other elements into another crystal's structure, with its cell estimated from like compounds, by learned potentials and a fit to DFT's volumes"}, "ground_state": {"method": "r²SCAN", "program": "dft", "energy_above_hull_meV_per_atom": 0, "magnetic_order": "ferromagnetic", "kind_of_order_is_decided_in_this_method": false}, "notes_on_the_results": {"notes": ["Electrons, whose edge lies at the zone-boundary point k = (0.5, 0, 0): 3.36 mₑ along a, 54 along b and 78 along c, with a harmonic mean of 9.13. Their density-of-states mass, that of one band with both spins which would hold as many carriers as all their valleys do, is 7.28 mₑ. At the edge's own wavevector, the next band of its spin lies 0.05 eV higher. Among the states within 0.1 eV of the edge, that vertical distance falls to zero. The other spin's edge lies about 1.73 eV higher.", "HSE06 puts the valence top at Γ, so the holes' masses may differ from these.", "The gap of these bands, 0.38 eV, is well under HSE06's, 3.35, so their edges may be other states than the real ones, or have other shapes.", "The remaining notes are on the crystal's structure and ground state.", "The magnetic order is undecided, since the lowest states are too close to rank with confidence.", "The gap depends on the order: in r²SCAN and on the same k-points, another state, with opposed spins and no net moment, has a gap that is 0.06 eV wider."], "on_the_method": {"known_error": "We have no test on magnets or on bands as narrow as its electrons' and holes', whose masses depend strongly on the functional, and whose real carriers often hop as small polarons."}}, "run_times": {"this_property": ["r²SCAN single point with band energies, 4 runs (22 atoms, 128 k-points, spin-polarised): from 1.7 min (bands at 42 k-points) to 4.3 min (bands at 320 k-points) on 16 vCPUs (Intel Xeon), summing to 13 min.", "BoltzTraP2, band interpolation and Boltzmann transport (22 atoms, 10 bands, 142 irreducible k-points): 5 s on 4 vCPUs (AMD EPYC).", "Together these used 3.4 vCPU-hours."]}}